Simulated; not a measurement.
{"formula": "CuAu2Al2", "space_group": "Pmmn", "property": "optical response and colour of a metal", "method": {"name": "r²SCAN", "program": "dft", "known_error": "In our tests on 21 metals, its reflectance near 633 nm missed the measured one by 4 percentage points in the median, but by 19 to 28 in copper, TiN and AuAl₂, and in an earlier test by 38 in VN."}, "notes": ["The spectrum is that of independent particles, without local fields or spin–orbit coupling. The free electrons' damping isn't calculated, but taken as 0.1 eV. The transitions between bands are smeared by 0.1 eV, and their lifetimes, which would smooth peaks and dips, are left out.", "A reflectance is a flat surface's at normal incidence, and the colour is that of its mirror reflection in daylight. They and ε are means over polarisations. The film is free-standing and has that mean ε, and the sunlight is AM1.5G. The sphere is far smaller than the wavelength, and a value for a range is a mean over photon energy. The dip is the lowest clear local minimum from 390 to 750 nm, and its place is only rough.", "r²SCAN puts the filled d bands of Cu and Au too high, so any transitions from them begin too low, in a true metal by some tenths of an eV.", "The lowest plasmon is taken as the first energy at which ε₁ rises through zero with an ε₂ under 2, or under 5 if that zero is sharp. The strongest peak of energy loss can lie far higher. Over 8 eV ε₁ often grazes zero, so the plasmon can be many eV wide, and another zero could have counted. Its energy hasn't been tested against measurement."], "values": {"unscreened_plasma_energy_of_free_electrons_eV": 7.26, "least_unscreened_plasma_energy_over_polarisations_eV": 6.33, "polarisation_of_plasmon_and_onset": "along a", "lowest_plasmon_eV": 14.12, "interband_onset_eV": null, "reflectance_percent": {"450 nm": 42, "550 nm": 61, "633 nm": 77, "650 nm": 80}, "permittivity_at_633_nm": {"ε1": -12, "ε2": 6.4}, "dip_in_reflectance": {"wavelength_nm": 440, "reflectance_percent": 42}, "interband_ε2": {"0.5 eV": 87, "0.75 eV": 37, "1 eV": 18, "1.25 eV": 15, "1.5 eV": 9.8, "2 eV": 5.8, "3 eV": 11, "5 eV": 5.3}, "plasmonic_quality_−ε1/ε2_at_633_nm": 1.8, "colour_CIELAB": {"L*": 83, "a*": 6, "b*": 18, "C*": 19}, "sunlight_absorbed_by_an_opaque_piece_percent": 25, "daylight_through_a_10_nm_film_percent": 47, "width_of_hyperbolic_range_eV": 0.0, "absorption_of_a_small_sphere_in_water_um2_per_um3": {"400 to 700 nm": 27, "700 to 1350 nm": 2.1}, "mean_interband_ε2_from_800_to_2500_nm": 27}, "structure": {"origin_choice": 2, "cell": {"a": 4.279, "b": 4.301, "c": 9.089}, "sites": [["Cu", "2a", 0.25, 0.25, 0.1811], ["Au", "2b", 0.25, 0.75, 0.3449], ["Au", "2b", 0.25, 0.75, 0.9949], ["Al", "2a", 0.25, 0.25, 0.493], ["Al", "2a", 0.25, 0.25, 0.8227]], "relaxed_in": "r²SCAN", "starting_structure": "a calculated one from the Alexandria database"}, "ground_state": {"method": "r²SCAN", "program": "dft", "energy_above_hull_meV_per_atom": 48, "magnetic_order": "none"}, "notes_on_the_results": {"notes": ["The free electrons' plasma energy is 7.26 eV (7.8 along a, 7.6 along b and 6.3 along c). The plasmon is given for light polarised along a, where the crystal conducts best. That polarisation's ε₁ first rises through zero at 9.08 eV, but with an ε₂ of 2.4 that is too damped to count as a plasmon. With such a loss a zero counts only if its width is under a fifth of its energy, and this one's width is 6.34 eV. The lowest zero that is sharp, or has little loss, is the plasmon at 14.12 eV.", "Up to 8 eV, the mean ε₂ of the transitions between bands has a local peak of 11 at 3.2 eV. For light polarised along a, the ε₂ of the transitions between bands is already over 1 at 0.3 eV, the lowest energy that is looked at, so no onset is given. A clear window, in which it stays under 1 just above the plasmon, is looked for only where the plasmon lies under 5 eV.", "At 633 nm, depending on the polarisation, it reflects 81% along a, 78% along b and 72% along c, a contrast of 8 points by the unrounded values.", "Between 0.5 and 5 eV, a small sphere of it in water absorbs with its most prominent peak at 2.59 eV, where its cross-section for each volume is 37 μm² per μm³ and ε is −3.9 + 5.3i for the polarisation that absorbs most. By 5 eV that cross-section has risen further, to 97. The sphere's plasmon needs ε₁ near −3.5 and a small ε₂.", "From 2.40 eV to 3.04 eV, ε₁ is negative for one polarisation and positive for another. But to count as hyperbolic it has to be larger in size than ε₂ in both, and no such range is 0.05 eV wide. Within that stretch it comes nearest at 2.72 eV, where ε is −1.8 + 8.2i along a, −2.2 + 5.8i along b and 2.4 + 11i along c."]}, "run_times": {"this_property": ["r²SCAN single point with independent-particle optics (10 atoms, 360 k-points, 180-point k-mesh for the optics, 117 bands, k·p interpolation between the k-points): 96 s on 4 vCPUs (AMD EPYC)."]}}